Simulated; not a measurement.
{"formula": "WSe2", "space_group": "C2/m", "property": "band gap", "method": {"name": "HSE06, without phonons or spin–orbit coupling, but for the values that name the coupling", "program": "dft", "known_error": "In our tests HSE06 closed several narrow gaps, of up to 0.3 eV, and an optical one of 0.75 eV. A zero can also be false where the real crystal has a lower symmetry."}, "notes": ["The calculation keeps the crystal's symmetry, so it could miss a gap that needs orbitals or charges to order, or atoms to pair.", "The change that spin–orbit coupling makes to the gap is from HSE06 made self-consistent with it.", "A gap that the coupling opens usually lies between inverted bands."], "caution": "The crystal's structure or ground state is in some doubt; see the notes after the results.", "structure": {"cell": {"a": 13.57, "b": 3.297, "c": 5.905, "beta": 102.6}, "sites": [["W", "4i", 0.2437, 0, 0.3078], ["Se", "4i", 0.1451, 0, 0.8701], ["Se", "4i", 0.3916, 0, 0.6567]], "relaxed_in": "r²SCAN+rVV10", "starting_structure": "a calculated one from the Alexandria database"}, "values": {"band_gap_eV": 0.0, "band_gap_with_spin_orbit_eV": 0.12}, "measured": ["Measured on WSe2 (2H, P63/mmc): band gap 1.2 eV (bulk, indirect).", "Measured on WSe2 (2H, P63/mmc): band gap 1.2 eV."], "ground_state": {"method": "r²SCAN+rVV10", "program": "dft", "energy_above_hull_meV_per_atom": 97, "band_gap_eV": 0.0, "band_gap_with_spin_orbit_eV": 0.0, "magnetic_order": "none"}, "notes_on_the_results": {"notes": ["The valence and conduction bands overlap, by at least 0.06 eV.", "The remaining notes are on the crystal's structure and ground state.", "The crystal lies 97 meV per atom above another structure of this formula, a measured one (COD 9012193) in space group P6_3/mmc.", "The ground state's bands, in r²SCAN+rVV10, touch or overlap only slightly, and that functional can close a real gap."]}, "run_times": {"this_property": ["HSE06 single point with band energies (6 atoms, 135 k-points, bands at 12 k-points): 33 s on 16 vCPUs (Intel Xeon).", "HSE06 single point (6 atoms, 135 k-points): 21 s on 16 vCPUs (Intel Xeon).", "HSE06+SOC single point with band energies, 3 runs (6 atoms, 135 k-points): from 4.1 min (bands at 15 k-points) to 7.7 min (bands at 3 k-points) on 16 vCPUs (Intel Xeon), summing to 17 min.", "Together these used 4.7 vCPU-hours."]}}